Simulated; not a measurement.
{"series": "Ions by the loss of SMe from In(SMe)X2, in the gas", "what_changes": "the ligand X", "about": "These values are gathered from the members' own records, and the series may have further members that aren't given here. A pair of members is compared in the methods that have both. The methods disagree on it if two put it in opposite orders, each by more than any stated margin, and it's otherwise too close to tell if one is within that margin. Signs are counted likewise. A percentage is null where the mean size is within the margin. Agreement between methods doesn't show that they're right.", "quantities": [{"quantity": "the threshold at 0 K of dissociative attachment, with the electron on what is lost, in eV", "methods_and_checks": ["A threshold is the least energy that an electron has to bring for the parts at rest, with no barrier or resonance calculated, and a negative one means that the step gives out energy. Single points in PySCF, in a triple-zeta basis with diffuse functions (quadruple zeta for CCSD(T)), on ωB97X-D3(BJ) structures, with a shared spin–orbit shift and, unless the value is vertical, zero-point energy. A member may never have been made. Each ion has the lowest form that any start reached. Other isomers weren't searched for, and may lie lower. Thresholds of attachment aren't checked against measurements."], "members": [{"member": "e⁻ + InH2(SMe) → InH2 + SMe⁻ (X = H)", "ωB97M-V": 1.31, "PBE0-D3(BJ)": 1.35, "r²SCAN-D4": 1.29, "B2GP-PLYP-D3(BJ)": 1.4, "CCSD(T)": 1.33}, {"member": "e⁻ + InMe2(SMe) → InMe2 + SMe⁻ (X = Me)", "ωB97M-V": 1.34, "PBE0-D3(BJ)": 1.37, "r²SCAN-D4": 1.3, "B2GP-PLYP-D3(BJ)": 1.4, "CCSD(T)": 1.37}, {"member": "e⁻ + InCl2(SMe) → InCl2 + SMe⁻ (X = Cl)", "ωB97M-V": 1.0, "PBE0-D3(BJ)": 1.02, "r²SCAN-D4": 0.95, "B2GP-PLYP-D3(BJ)": 1.05, "CCSD(T)": 1.03}], "agreement": {"margin": 0.05, "all methods": {"on_each_member's_sign": {"agree": 3, "disagree": 0}, "on_each_pair's_order": {"agree": 2, "disagree": 0, "too_close_to_tell": 1}}, "PBE0-D3(BJ) against ωB97M-V": {"on_each_member's_sign": {"agree": 3, "disagree": 0}, "on_each_pair's_order": {"agree": 2, "disagree": 0, "too_close_to_tell": 1}, "mean_difference": 0.03, "mean_absolute_difference_as_percent_of_the_mean_size": 2.5, "mean_absolute_difference_in_changes_between_members_as_percent_of_their_mean_size": 5.9}, "r²SCAN-D4 against ωB97M-V": {"on_each_member's_sign": {"agree": 3, "disagree": 0}, "on_each_pair's_order": {"agree": 2, "disagree": 0, "too_close_to_tell": 1}, "mean_difference": -0.0367, "mean_absolute_difference_as_percent_of_the_mean_size": 3.0, "mean_absolute_difference_in_changes_between_members_as_percent_of_their_mean_size": 8.8}, "B2GP-PLYP-D3(BJ) against ωB97M-V": {"on_each_member's_sign": {"agree": 3, "disagree": 0}, "on_each_pair's_order": {"agree": 2, "disagree": 0, "too_close_to_tell": 1}, "mean_difference": 0.0667, "mean_absolute_difference_as_percent_of_the_mean_size": 5.5, "mean_absolute_difference_in_changes_between_members_as_percent_of_their_mean_size": 11.8}, "CCSD(T) against ωB97M-V": {"on_each_member's_sign": {"agree": 3, "disagree": 0}, "on_each_pair's_order": {"agree": 2, "disagree": 0, "too_close_to_tell": 1}, "mean_difference": 0.0267, "mean_absolute_difference_as_percent_of_the_mean_size": 2.2, "mean_absolute_difference_in_changes_between_members_as_percent_of_their_mean_size": 2.9}}}, {"quantity": "the threshold at 0 K of dissociative ionisation, in eV", "methods_and_checks": ["A threshold is the least energy that an electron has to bring for the parts at rest, with no barrier or resonance calculated, and a negative one means that the step gives out energy. Single points in PySCF, in a triple-zeta basis with diffuse functions (quadruple zeta for CCSD(T)), on ωB97X-D3(BJ) structures, with a shared spin–orbit shift and, unless the value is vertical, zero-point energy. A member may never have been made. Each ion has the lowest form that any start reached. Other isomers weren't searched for, and may lie lower. The check that follows covers only the members that are marked as within it. On 16 measured thresholds of dissociative ionisation (of halomethanes, three hydrides and three carbonyls), ωB97M-V is off by a mean of 0.25 eV (2.1%), which passes the limit of 3% that was set beforehand, as do its trends."], "members": [{"member": "e⁻ + InH2(SMe) → InH2⁺ + SMe + 2 e⁻ (X = H)", "ωB97M-V": 9.76, "PBE0-D3(BJ)": 9.75, "r²SCAN-D4": 9.79, "B2GP-PLYP-D3(BJ)": 9.77, "CCSD(T)": 9.81}, {"member": "e⁻ + InMe2(SMe) → InMe2⁺ + SMe + 2 e⁻ (X = Me)", "ωB97M-V": 8.95, "PBE0-D3(BJ)": 8.87, "r²SCAN-D4": 8.89, "B2GP-PLYP-D3(BJ)": 8.91, "CCSD(T)": 9.02}, {"member": "e⁻ + InCl2(SMe) → InCl2⁺ + SMe + 2 e⁻ (X = Cl)", "ωB97M-V": 10.89, "PBE0-D3(BJ)": 10.85, "r²SCAN-D4": 10.89, "B2GP-PLYP-D3(BJ)": 10.91, "CCSD(T)": 10.95}], "agreement": {"margin": 0.05, "all methods": {"on_each_member's_sign": {"agree": 3, "disagree": 0}, "on_each_pair's_order": {"agree": 3, "disagree": 0}}, "PBE0-D3(BJ) against ωB97M-V": {"on_each_member's_sign": {"agree": 3, "disagree": 0}, "on_each_pair's_order": {"agree": 3, "disagree": 0}, "mean_difference": -0.0433, "mean_absolute_difference_as_percent_of_the_mean_size": 0.4, "mean_absolute_difference_in_changes_between_members_as_percent_of_their_mean_size": 3.6}, "r²SCAN-D4 against ωB97M-V": {"on_each_member's_sign": {"agree": 3, "disagree": 0}, "on_each_pair's_order": {"agree": 3, "disagree": 0}, "mean_difference": -0.01, "mean_absolute_difference_as_percent_of_the_mean_size": 0.3, "mean_absolute_difference_in_changes_between_members_as_percent_of_their_mean_size": 4.6}, "B2GP-PLYP-D3(BJ) against ωB97M-V": {"on_each_member's_sign": {"agree": 3, "disagree": 0}, "on_each_pair's_order": {"agree": 3, "disagree": 0}, "mean_difference": -0.00333, "mean_absolute_difference_as_percent_of_the_mean_size": 0.2, "mean_absolute_difference_in_changes_between_members_as_percent_of_their_mean_size": 3.1}, "CCSD(T) against ωB97M-V": {"on_each_member's_sign": {"agree": 3, "disagree": 0}, "on_each_pair's_order": {"agree": 3, "disagree": 0}, "mean_difference": 0.06, "mean_absolute_difference_as_percent_of_the_mean_size": 0.6, "mean_absolute_difference_in_changes_between_members_as_percent_of_their_mean_size": 1.0}}}, {"quantity": "the threshold at 0 K of dissociative attachment, with the electron on what remains, in eV", "methods_and_checks": ["A threshold is the least energy that an electron has to bring for the parts at rest, with no barrier or resonance calculated, and a negative one means that the step gives out energy. Single points in PySCF, in a triple-zeta basis with diffuse functions (quadruple zeta for CCSD(T)), on ωB97X-D3(BJ) structures, with a shared spin–orbit shift and, unless the value is vertical, zero-point energy. A member may never have been made. Each ion has the lowest form that any start reached. Other isomers weren't searched for, and may lie lower. Thresholds of attachment aren't checked against measurements."], "members": [{"member": "e⁻ + InH2(SMe) → InH2⁻ + SMe (X = H)", "ωB97M-V": 1.75, "PBE0-D3(BJ)": 1.72, "r²SCAN-D4": 1.68, "B2GP-PLYP-D3(BJ)": 1.8, "CCSD(T)": 1.72}, {"member": "e⁻ + InMe2(SMe) → InMe2⁻ + SMe (X = Me)", "ωB97M-V": 1.91, "PBE0-D3(BJ)": 1.9, "r²SCAN-D4": 1.83, "B2GP-PLYP-D3(BJ)": 1.89, "CCSD(T)": 1.85}, {"member": "e⁻ + InCl2(SMe) → InCl2⁻ + SMe (X = Cl)", "ωB97M-V": -0.51, "PBE0-D3(BJ)": -0.5, "r²SCAN-D4": -0.55, "B2GP-PLYP-D3(BJ)": -0.56, "CCSD(T)": -0.53}], "agreement": {"margin": 0.05, "all methods": {"on_each_member's_sign": {"agree": 3, "disagree": 0}, "on_each_pair's_order": {"agree": 3, "disagree": 0}}, "PBE0-D3(BJ) against ωB97M-V": {"on_each_member's_sign": {"agree": 3, "disagree": 0}, "on_each_pair's_order": {"agree": 3, "disagree": 0}, "mean_difference": -0.01, "mean_absolute_difference_as_percent_of_the_mean_size": 1.2, "mean_absolute_difference_in_changes_between_members_as_percent_of_their_mean_size": 1.7}, "r²SCAN-D4 against ωB97M-V": {"on_each_member's_sign": {"agree": 3, "disagree": 0}, "on_each_pair's_order": {"agree": 3, "disagree": 0}, "mean_difference": -0.0633, "mean_absolute_difference_as_percent_of_the_mean_size": 4.6, "mean_absolute_difference_in_changes_between_members_as_percent_of_their_mean_size": 1.7}, "B2GP-PLYP-D3(BJ) against ωB97M-V": {"on_each_member's_sign": {"agree": 3, "disagree": 0}, "on_each_pair's_order": {"agree": 3, "disagree": 0}, "mean_difference": -0.00667, "mean_absolute_difference_as_percent_of_the_mean_size": 2.9, "mean_absolute_difference_in_changes_between_members_as_percent_of_their_mean_size": 4.1}, "CCSD(T) against ωB97M-V": {"on_each_member's_sign": {"agree": 3, "disagree": 0}, "on_each_pair's_order": {"agree": 3, "disagree": 0}, "mean_difference": -0.0367, "mean_absolute_difference_as_percent_of_the_mean_size": 2.6, "mean_absolute_difference_in_changes_between_members_as_percent_of_their_mean_size": 1.7}}}]}